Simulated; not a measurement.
{"formula": "YBiO4", "space_group": "P2/c", "property": "point defect", "of": {"defect": "Bi vacancy"}, "method": {"name": "r²SCAN supercell at one k-point, searched from several starting structures in PBEsol, corrected for its size, and set against HSE06's band edges", "program": "VASP 6.6.1, with our DFT code for the band edges and the permittivity, and pydefect 0.10.1 for the correction"}, "notes": ["Charges from +3 to −5 were calculated, in a supercell of 72 atoms whose images lie 9.6 Å apart. There, at one mean-value k-point, away from Γ, VASP relaxed 81 defect structures with PBEsol, and then, with r²SCAN, the best at each charge that the defect held. A relaxation stops, often at its first step in the second functional, once it is predicted to gain under 4 meV more in the first or 8 meV in the second, and that gain is counted. One that runs out of steps may have up to 50 meV left. The size correction (after Kumagai and Oba) uses a static permittivity of 18 to 32 by axis.", "At a charge of −3 or above, the vacancy's holes can bond the anions around it in many ways. So further starting structures brought those anions together, or moved one towards the empty site. The most promising new structures, if any, were also relaxed in r²SCAN, and count where it finds them clearly lower. A still lower one isn't ruled out.", "The remaining notes are on the crystal's structure and ground state.", "The gap in r²SCAN is typically 20 to 30% too narrow, by our tests."], "caution": "Some of these results are doubtful; see the notes after them.", "structure": {"cell": {"a": 5.251, "b": 5.509, "c": 5.469, "beta": 94.39}, "sites": [["Y", "2e", 0, 0.2341, 0.25], ["Bi", "2f", 0.5, 0.7147, 0.25], ["O", "4g", 0.2442, 0.0593, 0.5709], ["O", "4g", 0.2529, 0.4508, 0.9779]], "relaxed_in": "r²SCAN", "starting_structure": "a calculated one, made by putting other elements into a structure from the Materials Project or the Crystallography Open Database and relaxing it with the learned potential PET-OMat"}, "values": {"host_band_gap_eV": 2.16, "stable_charges": null, "transition_levels": [{"charges": "+3/+2", "above_valence_band_eV": 0.42, "below_conduction_band_eV": 1.74}, {"charges": "+2/+1", "above_valence_band_eV": null, "below_conduction_band_eV": null}, {"charges": "+1/0", "above_valence_band_eV": null, "below_conduction_band_eV": null}], "formation_energy_with_fermi_level_at_valence_band_top_eV": {"+3": -0.01, "+2": 0.41, "+1": null, "0": 3.5, "-1": 5.8, "-2": 7.96, "-3": 10.65, "-5": 15.21}, "formation_energy_with_fermi_level_in_mid_gap_eV": null, "growth_for_these_energies": {"chemical_potentials_from_elements_at_0_K_eV": {"Bi": -3.06}, "in_equilibrium_with": ["solid Y₃BiO₇ (structure by analogy)", "solid Bi₄O₇ from the Materials Project"]}, "unpaired_electrons": {"+3": 0, "+2": 1, "+1": 0, "0": 1}}, "ground_state": {"method": "r²SCAN", "program": "our DFT code", "energy_above_hull_meV_per_atom": 0, "magnetic_order": "none"}, "notes_on_the_results": {"notes": ["Aligned by the mean electrostatic potential, HSE06's valence-band top lies 0.81 eV below r²SCAN's, and its conduction-band bottom 0.22 eV above r²SCAN's, whose gap is 1.12 eV with the supercell's settings. These values leave out spin–orbit coupling, which widens the ground state's gap by 0.03 eV. Unless it is said below, a deep level stays put while those edges move, so its depth changes by that edge's shift.", "No negative state was found to be stable in the gap (though the crossing (0/−2) lies only 0.07 eV inside the conduction band).", "At a charge of 0, with one unpaired electron and 89% of the atoms' spin on three O, one O atom nearby moves 2.3 Å, into the empty site, and then has 2 O at 1.37 Å. At a charge of +2, with one unpaired electron and 92% of the atoms' spin on three O, one O atom nearby moves 2.7 Å, into the empty site, and then has 2 O at 1.35 Å, while one other O atom moves 1.6 Å away from the site, and 5 atoms have between them formed 3 O–O bonds of 1.35 to 1.46 Å. At a charge of +3, one O atom nearby moves 2.6 Å, into the empty site, and then has 2 O at 1.33 Å, while one other O atom moves 1.6 Å away from the site, and 5 atoms have between them formed 3 O–O bonds of 1.32 to 1.44 Å.", "At a charge of +1 it or the atoms near it can rearrange, but the best such structure that was found misses being stable by 0.37 eV where it comes nearest: one O atom nearby moves 2.4 Å, into the empty site, and then has 2 O at 1.34 Å.", "By these energies the crystal can't form from O₂ at 1000 K and 1 bar (−1.10 eV for O), so the growth that needs the least of that gas is taken, whether or not it is the best.", "The following capture's numbers are only for information, and aren't settled, since the energy of one of its two charges isn't. At a charge of 0 the defect can capture a hole from the valence-band top, which frees 1.17 eV. The atoms then rearrange, by 16.4 amu^½ Å in mass-weighted distance, and give 0.68 eV to phonons, so the emission peaks at 0.50 eV. Of that relaxation, 0.22 eV is the correction for the cell's size, mostly for the ions' polarisation beyond it. The motion and its forces are only those within the cell. An atom moves by 1.5 Å or more, so that distance is too long if a like site lies nearer. By the forces that set off that motion, the phonons' mean energy is 48 meV, and so the Huang–Rhys factor is 14. That makes the band 0.42 eV wide at half its height in the cold, and 0.50 eV at 300 K. The two states' parabolas cross 0.09 eV up, which is the classical barrier to capture without light. Any error in HSE06's gap passes into these energies. This capture is at the level (+1/0), 1.17 eV above the valence-band top and 0.99 eV below the conduction-band bottom. That isn't among the levels above, since the state at a charge of +1 misses being stable by 0.37 eV where it comes nearest. In that state, one O atom nearby moves 2.4 Å, into the empty site, and then has 2 O at 1.34 Å.", "The closed shell at a charge of +1 came out unstable beside a stable open one, from whose structure it wasn't started. So a lower form or spin of it may have been missed, and its energy and levels aren't settled. That charge may be the lowest in mid-gap, so the energy there isn't settled.", "These numbers aren't settled, and are only for information. The charges that came out stable are +3, +2 and 0. With the Fermi level at the valence-band top, the formation energy came out at 2.32 eV at a charge of +1. Counted from the valence-band top, the runs put the level (+2/0) at 1.54 eV. In mid-gap the formation energy came out at 2.57 eV.", "With the Fermi level at the valence-band top, the formation energy is 13.41 eV at a charge of −4. By these runs that charge is never stable, and in a larger cell the defect may not keep it.", "The size correction reaches 3.3 eV, so the energy at a charge of −5 is less sure. The level (+3/+2) lies inside r²SCAN's own valence band, and would leave the gap if it moved with that edge to HSE06's. By this method, the last hole at a charge of +3 is bound hardly more deeply, if at all, than one that traps itself in the perfect crystal, which gains 0.31 eV with its self-interaction avoided. So it may belong or pass to the host, and that charge may not be stable. Only the nearest neighbours are listed, so longer bonds may be left out."], "on_the_method": {"known_error": "This sort of defect wasn't checked systematically, but donors' levels deeper than 0.1 eV were 0.4 eV from measured ones on average, and anion vacancies' 0.6 eV; formation energies were 0.5 eV off for Schottky and Frenkel pairs, nearly all in halides, and a like calculation of neutral oxygen vacancies was 0.8 eV off."}}, "run_times": {"this_property": ["Our DFT code, r²SCAN single point (12 atoms, 60 k-points): 5 s on 4 vCPUs (Intel Xeon 6975P-C).", "Our DFT code, HSE06 single point with band energies (12 atoms, 90 k-points, bands at 1 k-point): 70 s on 16 vCPUs (AMD EPYC).", "Our DFT code, r²SCAN single point with band energies (12 atoms, 126 k-points, bands at 4 k-points): 10 s on 4 vCPUs (AMD EPYC).", "Our DFT code, r²SCAN DFPT Γ-point phonons, permittivity and Born charges with their ground state (12 atoms, 150 k-points, further k-points of its own for the field's response): 2.1 min on 16 vCPUs (AMD EPYC).", "pydefect, finite-size charge corrections, 96 runs: 2 to 6 s each on 4 vCPUs, summing to 3.9 min.", "Its runs, timed or not, include those on the perfect crystal, and any on an element, but not those behind its hull of competing phases."]}}